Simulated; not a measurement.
{"formula": "Cu2CdGeSe3S", "space_group": "Cm", "property": "Seebeck coefficient against doping and temperature", "of": {"carriers": "holes"}, "method": {"name": "Boltzmann equation at a constant relaxation time, on r²SCAN's bands with spin–orbit coupling", "program": "The DFT code and BoltzTraP2 26.3.1", "known_error": "In our tests on 18 doped crystals with gaps under 1 eV in r²SCAN, it missed 76 measured coefficients by 24 μV/K in the median, and nine in ten by under 100."}, "notes": ["BoltzTraP2 interpolated the bands from 519 k-points that symmetry leaves distinct, and misses further points near the edges by about 3 meV.", "The undoped values hang on the gap, and the coefficient above all on the assumption that electrons and holes have the same relaxation time. At 300 K they hold only for a perfect crystal, since a real one's defects can outnumber so few carriers.", "Each mass is that of one parabolic band with as many holes and the same conductivity or Seebeck coefficient. Those are of the holes alone, and count the undoped crystal's own among them.", "The values without an axis are for grains of all orientations side by side. In so low a symmetry the axes are the conductivity's principal ones, which are found anew at each doping and temperature.", "While one sign of carrier conducts, the coefficient depends on how the relaxation time changes with energy, and not on its length. The second set of values has scattering in proportion to the density of states, which in doped crystals missed measurements by more, nearly always falling short, and sometimes had the wrong sign.", "Doping only moves the Fermi level in the static crystal's bands, which is crude at 10²¹ per cm³. Phonon drag and polarons are left out, and whether the crystal can be so doped or so heated isn't calculated.", "The remaining notes are on the crystal's structure and ground state.", "r²SCAN puts Cu's and Ag's filled d levels too high, so such a compound's gap is typically 0.6 to 1.1 eV too narrow, and can close."], "caution": "Some of these results are doubtful; see the notes after them.", "structure": {"cell": {"a": 8.054, "b": 8.074, "c": 6.76, "beta": 126.05}, "sites": [["Cu", "4b", 0, 0.2356, 0], ["Cd", "2a", 0.4869, 0, 0.4781], ["Ge", "2a", 0.9993, 0, 0.4831], ["Se", "2a", 0.6307, 0, 0.2102], ["Se", "4b", 0.1311, 0.2315, 0.757], ["S", "2a", 0.0929, 0, 0.2239]], "relaxed_in": "r²SCAN", "starting_structure": "a calculated one from the Open Quantum Materials Database"}, "values": {"net_doping_per_cm3": [1e+18, 1e+19, 1e+20, 1e+21], "seebeck_coefficient_microvolt_per_K": {"300 K": [524, 336, 178, 66], "600 K": [-73, 404, 280, 124], "900 K": [-103, 68, 326, 167]}, "seebeck_coefficient_with_scattering_by_density_of_states_microvolt_per_K": {"300 K": [259, 214, 87, 31], "600 K": [-235, -281, 128, 58], "900 K": [-132, -178, -160, 72]}, "seebeck_coefficient_by_axis_microvolt_per_K": {"best conducting": {"300 K": [497, 308, 157, 60], "600 K": [-50, 395, 259, 116], "900 K": [-104, 83, 313, 160]}, "second": {"300 K": [559, 371, 198, 71], "600 K": [-89, 417, 297, 132], "900 K": [-99, 48, 341, 178]}, "third": {"300 K": [559, 372, 202, 70], "600 K": [-85, 405, 297, 124], "900 K": [-105, 70, 329, 162]}}, "conductivity_over_relaxation_time_1e18_per_ohm_m_s": {"300 K": [0.037, 0.36, 3.3, 30], "600 K": [0.19, 0.34, 3.1, 28], "900 K": [1.0, 0.8, 2.9, 25]}, "conductivity_over_relaxation_time_by_axis_1e18_per_ohm_m_s": {"best conducting": {"300 K": [0.063, 0.6, 4.9, 35], "600 K": [0.22, 0.46, 4.1, 33], "900 K": [1.1, 0.9, 3.5, 29]}, "second": {"300 K": [0.025, 0.25, 2.6, 29], "600 K": [0.18, 0.3, 2.7, 27], "900 K": [0.96, 0.75, 2.7, 25]}, "third": {"300 K": [0.022, 0.22, 2.4, 27], "600 K": [0.17, 0.27, 2.5, 25], "900 K": [0.95, 0.75, 2.4, 22]}}, "undoped_seebeck_coefficient_microvolt_per_K": {"300 K": -366, "600 K": -171, "900 K": -116}, "undoped_seebeck_coefficient_with_scattering_by_density_of_states_microvolt_per_K": {"300 K": -436, "600 K": -197, "900 K": -126}, "undoped_seebeck_coefficient_by_axis_microvolt_per_K": {"best conducting": {"300 K": -330, "600 K": -167, "900 K": -117}, "second": {"300 K": -379, "600 K": -169, "900 K": -111}, "third": {"300 K": -399, "600 K": -179, "900 K": -118}}, "undoped_conductivity_over_relaxation_time_1e18_per_ohm_m_s": {"300 K": 0.0062, "600 K": 0.26, "900 K": 1.1}, "undoped_conductivity_over_relaxation_time_by_axis_1e18_per_ohm_m_s": {"best conducting": {"300 K": 0.0073, "600 K": 0.29, "900 K": 1.2}, "second": {"300 K": 0.0058, "600 K": 0.24, "900 K": 1.0}, "third": {"300 K": 0.0055, "600 K": 0.24, "900 K": 1.0}}, "undoped_carriers_of_each_sign_per_cm3": {"300 K": 1.6e+16, "600 K": 9e+17, "900 K": 5e+18}, "fermi_level_below_the_valence_band_top_eV": {"300 K": [-0.08, -0.02, 0.06, 0.2], "600 K": [-0.22, -0.12, 0.0, 0.18], "900 K": [-0.3, -0.24, -0.07, 0.15]}, "conductivity_mass_in_electron_masses": {"300 K": [0.77, 0.79, 0.86, 0.93], "600 K": [0.89, 0.89, 0.91, 0.99], "900 K": [1.0, 1.0, 1.0, 1.1]}, "seebeck_mass_in_electron_masses": {"300 K": [1.3, 1.4, 1.7, 2.3], "600 K": [1.9, 1.9, 2.0, 2.3], "900 K": [2.2, 2.2, 2.2, 2.4]}, "highest_power_factor_over_relaxation_time_1e10_W_per_m_K2_s": {"300 K": 15, "600 K": 43, "900 K": 71}, "doping_at_that_power_factor_per_cm3": {"300 K": 5e+20, "600 K": 1e+21, "900 K": 1e+21}, "seebeck_coefficient_at_that_power_factor_microvolt_per_K": {"300 K": 96, "600 K": 124, "900 K": 167}, "with_a_coefficient_of_at_least_100_microvolt_per_K": {"highest_power_factor_over_relaxation_time_1e10_W_per_m_K2_s": {"300 K": 15}, "doping_at_that_power_factor_per_cm3": {"300 K": 5e+20}, "seebeck_coefficient_at_that_power_factor_microvolt_per_K": {"300 K": 100}}, "gap_of_these_bands_eV": 0.28}, "ground_state": {"method": "r²SCAN", "program": "dft", "energy_above_hull_meV_per_atom": 9, "magnetic_order": "none"}, "notes_on_the_results": {"notes": ["The undoped crystal's own electrons and holes change the coefficient by 10 μV/K or more up to 10¹⁹ per cm³ at 600 K and up to 10²⁰ at 900 K, and the second set's often at heavier doping and lower temperature too. Those values, of which some even have their sign reversed, hang on the gap, and on giving electrons and holes the same relaxation time. r²SCAN usually makes a gap too narrow. HSE06 gives these bands a gap of 0.97 eV.", "The bands have a gap of 0.28 eV, against a gap of 0.30 eV without spin–orbit coupling.", "Within 0.3 eV of their top, the valence bands have maxima at Γ (one valley), at Γ (one valley, 0.04 eV lower) and at Γ (one valley, with one spin, 0.11 eV lower). Where the coupling parts the spins, a valley that is named for a point may lie beside it.", "The highest power factor is sought among the dopings of 10¹⁷ to 10²¹ per cm³ that give the coefficient the carriers' own sign, and leave the Fermi level within 0.5 eV of the gap. At 600 and 900 K it is still rising at one of those limits. At 300 K its coefficient is under 100 μV/K in size, so the carriers' own conduction of heat would leave a poor thermoelectric."]}, "run_times": {"this_property": ["r²SCAN+SOC single point with band energies, 4 runs (8 atoms, 5×5×5 k-mesh): from 26 s (bands at 34 k-points) to 79 s (bands at 248 k-points) on 16 vCPUs (AMD EPYC), summing to 3.8 min.", "BoltzTraP2, band interpolation and Boltzmann transport (8 atoms, 10 bands, 519 irreducible k-points): 34 s on 4 vCPUs (AMD EPYC).", "BoltzTraP2, band interpolation and search for valleys (8 atoms, 10 bands, 519 irreducible k-points): 32 s on 4 vCPUs (AMD EPYC).", "Together these used 65 vCPU-minutes."]}}